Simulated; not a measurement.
{"material": "P-1 HfZrO₄(001) on Fm-3m Ni(110)", "what": "A dielectric film's permittivity, and the inverse capacitance of its ideal interface, calculated in r²SCAN+rVV10", "check_against_measurements": "The interface capacitance from this method failed its check against measurements, so it is only an ideal, abrupt interface's and shouldn't be taken for a real device's. On six measured capacitors it did worse than guessing, being about 60 m²/F too low for two of amorphous Al₂O₃, for which sapphire stood in, and from 7 too low to 9 too high for the others. The permittivities were far better than guessing, but also missed the bars that were set beforehand: the static one through a few crystals with soft modes, and the electronic one narrowly.", "cell": {"method": "Both lattices are from r²SCAN+rVV10 in VASP, and the electrode is strained to fit the film. This is the pair's smallest fit, whose faces needn't be those that would grow. The learned potential PET-MAD, with D3's dispersion, relaxed 32 placings and chose the endings and how the two lie. The potential has no spin, so it held the electrode rigid, with stand-ins for any Fe or Co. r²SCAN+rVV10 in our DFT code then relaxed the stack to 0.01 eV/Å, within any symmetry that it nearly had, and with the electrode's last 3 Å held where that potential left it. In DFT the electrode started as a ferromagnet. It wasn't searched for unstable modes, and nothing tests whether the two would react.", "film": {"bulk_lattice_lengths_A": [5.118, 5.194, 5.295], "atoms": 120, "thickness_between_outer_atoms_A": 25.7, "plane_at_the_interface_before_relaxing": "2 O"}, "electrode": {"bulk_lattice_lengths_A": [3.469, 3.469, 3.469], "atoms": 48, "thickness_between_outer_atoms_A": 8.5, "plane_at_the_interface_before_relaxing": "6 Ni", "strain_in_the_plane": "+4.3% and −0.2%"}, "shortest_distance_across": "1.88 Å, from the electrode's Ni to the film's O"}, "warnings": ["The film is one ordered cell that stands in for an alloy, and its face is named on that cell's axes."], "definitions": "The permittivity is along the film's normal. For a film of thickness t, 1/C per area is t/(ε ε₀) plus this one interface's inverse capacitance, and a capacitor's other interface adds its own. t counts from where the film would begin if all its atoms had the density of its middle, and each Å by which that plane is moved into the film adds 11.29/ε m²/F. A negative value only means that the film acts thinner than t. The added oxide thickness is the same quantity in Å of SiO₂. The electrode's imperfect screening is included. A small part of that, the Fermi level's rise within its bands, was worked out from its levels outside the program. Here t counts from 1.16 Å above the electrode's highest atom. Our DFT code's own output counts t from the input's dielectric_boundary, midway between the two sides, and lacks that small part, so it prints another value.", "with_relaxed_ions": {"method": "r²SCAN+rVV10, with electrons drawn in by a charged sheet over the film. The ions relax in its field, at 0 K, with the film free along its normal and in shear but clamped in its plane. Constant forces cancel those that the first relaxation left.", "program": "our DFT code", "no_value": "It ran out of memory."}, "with_frozen_ions": {"method": "r²SCAN+rVV10, on 5×3 k-points with 0.15 eV of Gaussian smearing. A charged sheet over the film draws in 3×10¹² electrons per cm², and the values come from a straight line through the potential's change in the film. The ions are frozen.", "program": "Our DFT code (PAW, 500 eV)", "known_error": "The permittivity was 5% too high on average, against 36 measured crystals. This inverse capacitance wasn't compared with measurements. A k-mesh twice as fine moved it by up to 0.3 m²/F on ten electrodes. VASP repeated it within 0.5 on five of the six stacks that had a value in both codes.", "moment_of_the_cell_bohr_magnetons": 35.8, "errors_from_the_lines_bend_and_any_leak_alone": {"permittivity": 0.007, "inverse_capacitance_m2_per_F": 0.06}, "electronic_permittivity": 4.52, "inverse_interface_capacitance_m2_per_F": 0.1, "added_oxide_thickness_A": 0.0}, "bulk_crystal": {"method": "The dielectric response of the film's bulk crystal in r²SCAN+rVV10, along the film's normal, at 0 K and in a fixed cell", "program": "our DFT code", "known_error": "Against measurements, the electronic value was 5% too high on average (41 crystals). The static one was a median of 5% off (43), but up to 60% too high where a mode is soft, and over three times too high in rutile.", "pressure_at_this_lattice_GPa": -0.1, "static_permittivity": 15.5, "electronic_permittivity": 4.53}, "structure": {"about": "As relaxed above. The first 120 atoms are the film's.", "cell_in_the_plane_A": [[5.118, 0.0], [0.025, 10.387]], "symbols": "O O Zr Hf O O O O Hf Zr O O O O Zr Hf O O O O Hf Zr O O O O Zr Hf O O O O Hf Zr O O O O Zr Hf O O O O Hf Zr O O O O Zr Hf O O O O Hf Zr O O O O Zr Hf O O O O Hf Zr O O O O Zr Hf O O O O Hf Zr O O O O Zr Hf O O O O Hf Zr O O O O Zr Hf O O O O Hf Zr O O O O Zr Hf O O O O Hf Zr O O Ni Ni Ni Ni Ni Ni Ni Ni Ni Ni Ni Ni Ni Ni Ni Ni Ni Ni Ni Ni Ni Ni Ni Ni Ni Ni Ni Ni Ni Ni Ni Ni Ni Ni Ni Ni Ni Ni Ni Ni Ni Ni Ni Ni Ni Ni Ni Ni", "positions_A": "3.56 3.73 41.61; 0.73 1.09 41.27; 2.32 5.02 40.72; 4.69 2.49 40.44; 1.09 3.71 39.95; 3.11 1.38 39.55; 3.48 4.03 39.04; 0.33 1.74 38.52; 2.01 2.88 38.13; 4.26 0.29 37.76; 0.80 4.31 37.37; 2.67 1.38 36.80; 3.14 3.89 36.47; 4.99 0.96 35.84; 1.58 5.02 35.51; 3.81 2.44 35.10; 0.38 3.54 34.77; 2.24 1.33 34.13; 2.72 3.98 33.87; 4.56 1.77 33.19; 1.16 2.86 32.90; 3.38 0.27 32.48; -0.01 4.36 32.18; 1.80 1.39 31.50; 2.31 3.89 31.26; 4.11 0.91 30.56; 0.73 5.02 30.28; 2.94 2.43 29.85; 4.67 3.50 29.57; 1.38 1.32 28.87; 1.87 3.97 28.65; 3.69 1.78 27.95; 0.31 2.85 27.67; 2.52 0.26 27.24; 4.26 4.37 26.97; 0.94 1.39 26.26; 1.45 3.89 26.03; 3.25 0.91 25.33; 4.99 5.01 25.05; 2.08 2.42 24.63; 3.81 3.50 24.34; 0.52 1.31 23.65; 1.01 3.95 23.40; 2.85 1.76 22.74; 4.56 2.85 22.43; 1.66 0.26 22.02; 3.40 4.35 21.72; 0.10 1.39 21.05; 0.58 3.89 20.76; 2.44 0.96 20.16; 4.14 5.03 19.79; 1.23 2.39 19.40; 2.90 3.57 19.07; 4.83 1.27 18.47; 0.15 3.95 18.07; 2.13 1.59 17.62; 3.68 2.79 17.23; 0.91 0.26 16.74; 2.48 4.08 16.25; 4.98 1.89 16.00; 3.57 8.93 41.61; 0.74 6.28 41.27; 2.34 10.22 40.72; 4.71 7.69 40.44; 1.11 8.90 39.95; 3.12 6.57 39.55; 3.49 9.22 39.04; 0.34 6.93 38.52; 2.02 8.07 38.13; 4.27 5.48 37.76; 0.81 9.50 37.37; 2.68 6.57 36.80; 3.15 9.08 36.47; 5.00 6.16 35.84; 1.60 10.21 35.51; 3.82 7.63 35.10; 0.40 8.74 34.77; 2.25 6.53 34.13; 2.73 9.17 33.87; 4.58 6.97 33.19; 1.18 8.06 32.90; 3.39 5.46 32.48; 0.00 9.56 32.18; 1.81 6.58 31.50; 2.32 9.08 31.26; 4.12 6.11 30.56; 0.74 10.21 30.28; 2.96 7.62 29.85; 4.68 8.69 29.57; 1.39 6.51 28.87; 1.88 9.16 28.65; 3.71 6.98 27.95; 0.32 8.05 27.67; 2.53 5.46 27.24; 4.27 9.56 26.97; 0.95 6.58 26.26; 1.46 9.08 26.03; 3.26 6.10 25.33; 5.00 10.21 25.05; 2.10 7.61 24.62; 3.82 8.70 24.33; 0.54 6.50 23.65; 1.02 9.14 23.40; 2.86 6.95 22.74; 4.57 8.04 22.43; 1.68 5.45 22.01; 3.40 9.52 21.70; 0.11 6.58 21.04; 0.59 9.09 20.73; 2.44 6.15 20.13; 4.12 10.19 19.78; 1.24 7.60 19.38; 2.95 8.70 19.02; 4.84 6.50 18.46; 0.19 9.10 17.99; 2.07 6.83 17.50; 3.71 8.00 17.14; 0.95 5.39 16.74; 2.70 9.57 16.42; 4.41 6.45 15.95; 4.11 8.16 6.00; 2.83 6.43 7.20; 4.11 8.16 8.40; 2.84 9.90 9.63; 4.10 8.17 10.81; 2.83 9.91 12.08; 4.09 8.17 13.22; 2.83 9.82 14.52; 4.11 4.70 6.00; 2.82 2.97 7.20; 4.11 4.70 8.40; 2.83 6.42 9.62; 4.10 4.69 10.83; 2.81 6.41 12.05; 4.11 4.69 13.24; 2.96 6.42 14.46; 4.10 1.24 6.00; 2.84 9.89 7.20; 4.10 1.24 8.40; 2.82 2.96 9.64; 4.09 1.24 10.85; 2.81 2.96 12.10; 4.06 1.22 13.31; 2.70 3.11 14.51; 1.55 8.16 6.00; 0.27 6.43 7.20; 1.55 8.16 8.40; 0.28 9.90 9.62; 1.55 8.16 10.81; 0.28 9.90 12.02; 1.59 8.15 13.24; 0.25 9.79 14.38; 1.55 4.70 6.00; 0.26 2.97 7.20; 1.55 4.70 8.40; 0.27 6.42 9.61; 1.54 4.69 10.84; 0.28 6.44 12.02; 1.50 4.73 13.30; 0.34 6.50 14.37; 1.54 1.24 6.00; 0.28 9.89 7.20; 1.54 1.24 8.40; 0.26 2.96 9.64; 1.54 1.24 10.86; 0.27 2.94 12.08; 1.53 1.22 13.35; 0.16 2.95 14.47"}, "run_times": ["structure search with the learned potential PET-MAD and D3 (168 atoms): 313 s on 16 vCPUs (AMD EPYC).", "r²SCAN+rVV10 relaxation of the stack in our DFT code (168 atoms): 3,638 s on 32 vCPUs (AMD EPYC).", "r²SCAN+rVV10 gating of the stack with frozen ions in our DFT code (168 atoms): 4,500 s on 60 vCPUs (Intel Xeon).", "r²SCAN+rVV10 gating of the stack in our DFT code, with no result: 6,360 s on 60 vCPUs (Intel Xeon).", "r²SCAN+rVV10 dielectric response of the bulk crystal in our DFT code (12 atoms): 99 s on 16 vCPUs (AMD EPYC)."]}